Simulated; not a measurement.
{"series": "Ions by the loss of OAc from MMe3(OAc), in the gas", "what_changes": "the central atom, M", "about": "These values are gathered from the members' own records, and the series may have further members that aren't given here. A pair of members is compared in the methods that have both. The methods disagree on it if two put it in opposite orders, each by more than any stated margin, and it's otherwise too close to tell if one is within that margin. Signs are counted likewise. A percentage is null where the mean size is within the margin. Agreement between methods doesn't show that they're right.", "quantities": [{"quantity": "the threshold at 0 K of dissociative attachment, with the electron on what is lost, in eV", "methods_and_checks": ["A threshold is the least energy that an electron has to bring for the parts at rest, with no barrier or resonance calculated, and a negative one means that the step gives out energy. Single points in PySCF, in a triple-zeta basis with diffuse functions (quadruple zeta for CCSD(T)), on ωB97X-D3(BJ) structures, with a shared spin–orbit shift and, unless the value is vertical, zero-point energy. A member may never have been made. Each ion has the lowest form that any start reached. Other isomers weren't searched for, and may lie lower. Thresholds of attachment aren't checked against measurements."], "members": [{"member": "e⁻ + SiMe3(OAc) → SiMe3 + OAc⁻", "ωB97M-V": 2.18, "PBE0-D3(BJ)": 1.95, "r²SCAN-D4": 1.93, "B2GP-PLYP-D3(BJ)": 2.08, "CCSD(T)": 2.11}, {"member": "e⁻ + GeMe3(OAc) → GeMe3 + OAc⁻", "ωB97M-V": 1.28, "PBE0-D3(BJ)": 1.2, "r²SCAN-D4": 1.17, "B2GP-PLYP-D3(BJ)": 1.31}, {"member": "e⁻ + SnMe3(OAc) → SnMe3 + OAc⁻", "ωB97M-V": 0.99, "PBE0-D3(BJ)": 0.91, "r²SCAN-D4": 0.9, "B2GP-PLYP-D3(BJ)": 0.99}], "agreement": {"margin": 0.05, "all methods": {"on_each_member's_sign": {"agree": 3, "disagree": 0}, "on_each_pair's_order": {"agree": 3, "disagree": 0}}, "PBE0-D3(BJ) against ωB97M-V": {"on_each_member's_sign": {"agree": 3, "disagree": 0}, "on_each_pair's_order": {"agree": 3, "disagree": 0}, "mean_difference": -0.13, "mean_absolute_difference_as_percent_of_the_mean_size": 8.8, "mean_absolute_difference_in_changes_between_members_as_percent_of_their_mean_size": 12.6}, "r²SCAN-D4 against ωB97M-V": {"on_each_member's_sign": {"agree": 3, "disagree": 0}, "on_each_pair's_order": {"agree": 3, "disagree": 0}, "mean_difference": -0.15, "mean_absolute_difference_as_percent_of_the_mean_size": 10.1, "mean_absolute_difference_in_changes_between_members_as_percent_of_their_mean_size": 13.4}, "B2GP-PLYP-D3(BJ) against ωB97M-V": {"on_each_member's_sign": {"agree": 3, "disagree": 0}, "on_each_pair's_order": {"agree": 3, "disagree": 0}, "mean_difference": -0.0233, "mean_absolute_difference_as_percent_of_the_mean_size": 2.9, "mean_absolute_difference_in_changes_between_members_as_percent_of_their_mean_size": 10.9}}}, {"quantity": "the threshold at 0 K of dissociative ionisation, in eV", "methods_and_checks": ["A threshold is the least energy that an electron has to bring for the parts at rest, with no barrier or resonance calculated, and a negative one means that the step gives out energy. Single points in PySCF, in a triple-zeta basis with diffuse functions (quadruple zeta for CCSD(T)), on ωB97X-D3(BJ) structures, with a shared spin–orbit shift and, unless the value is vertical, zero-point energy. A member may never have been made. Each ion has the lowest form that any start reached. Other isomers weren't searched for, and may lie lower. The check that follows covers only the members that are marked as within it. On 16 measured thresholds of dissociative ionisation (of halomethanes, three hydrides and three carbonyls), ωB97M-V is off by a mean of 0.25 eV (2.1%), which passes the limit of 3% that was set beforehand, as do its trends."], "members": [{"member": "e⁻ + SiMe3(OAc) → SiMe3⁺ + OAc + 2 e⁻", "ωB97M-V": 11.46, "PBE0-D3(BJ)": 11.2, "r²SCAN-D4": 11.09, "B2GP-PLYP-D3(BJ)": 11.4, "CCSD(T)": 11.61}, {"member": "e⁻ + GeMe3(OAc) → GeMe3⁺ + OAc + 2 e⁻", "ωB97M-V": 10.74, "PBE0-D3(BJ)": 10.48, "r²SCAN-D4": 10.4, "B2GP-PLYP-D3(BJ)": 10.72}, {"member": "e⁻ + SnMe3(OAc) → SnMe3⁺ + OAc + 2 e⁻", "ωB97M-V": 10.52, "PBE0-D3(BJ)": 10.22, "r²SCAN-D4": 10.17, "B2GP-PLYP-D3(BJ)": 10.44}], "agreement": {"margin": 0.05, "all methods": {"on_each_member's_sign": {"agree": 3, "disagree": 0}, "on_each_pair's_order": {"agree": 3, "disagree": 0}}, "PBE0-D3(BJ) against ωB97M-V": {"on_each_member's_sign": {"agree": 3, "disagree": 0}, "on_each_pair's_order": {"agree": 3, "disagree": 0}, "mean_difference": -0.273, "mean_absolute_difference_as_percent_of_the_mean_size": 2.5, "mean_absolute_difference_in_changes_between_members_as_percent_of_their_mean_size": 4.3}, "r²SCAN-D4 against ωB97M-V": {"on_each_member's_sign": {"agree": 3, "disagree": 0}, "on_each_pair's_order": {"agree": 3, "disagree": 0}, "mean_difference": -0.353, "mean_absolute_difference_as_percent_of_the_mean_size": 3.2, "mean_absolute_difference_in_changes_between_members_as_percent_of_their_mean_size": 3.2}, "B2GP-PLYP-D3(BJ) against ωB97M-V": {"on_each_member's_sign": {"agree": 3, "disagree": 0}, "on_each_pair's_order": {"agree": 3, "disagree": 0}, "mean_difference": -0.0533, "mean_absolute_difference_as_percent_of_the_mean_size": 0.5, "mean_absolute_difference_in_changes_between_members_as_percent_of_their_mean_size": 6.4}}}, {"quantity": "the threshold at 0 K of dissociative attachment, with the electron on what remains, in eV", "methods_and_checks": ["A threshold is the least energy that an electron has to bring for the parts at rest, with no barrier or resonance calculated, and a negative one means that the step gives out energy. Single points in PySCF, in a triple-zeta basis with diffuse functions (quadruple zeta for CCSD(T)), on ωB97X-D3(BJ) structures, with a shared spin–orbit shift and, unless the value is vertical, zero-point energy. A member may never have been made. Each ion has the lowest form that any start reached. Other isomers weren't searched for, and may lie lower. Thresholds of attachment aren't checked against measurements."], "members": [{"member": "e⁻ + SiMe3(OAc) → SiMe3⁻ + OAc", "ωB97M-V": 4.49, "PBE0-D3(BJ)": 4.25, "r²SCAN-D4": 4.11, "B2GP-PLYP-D3(BJ)": 4.47, "CCSD(T)": 4.44}, {"member": "e⁻ + GeMe3(OAc) → GeMe3⁻ + OAc", "ωB97M-V": 3.29, "PBE0-D3(BJ)": 3.12, "r²SCAN-D4": 2.91, "B2GP-PLYP-D3(BJ)": 3.31}, {"member": "e⁻ + SnMe3(OAc) → SnMe3⁻ + OAc", "ωB97M-V": 2.66, "PBE0-D3(BJ)": 2.45, "r²SCAN-D4": 2.25, "B2GP-PLYP-D3(BJ)": 2.59}], "agreement": {"margin": 0.05, "all methods": {"on_each_member's_sign": {"agree": 3, "disagree": 0}, "on_each_pair's_order": {"agree": 3, "disagree": 0}}, "PBE0-D3(BJ) against ωB97M-V": {"on_each_member's_sign": {"agree": 3, "disagree": 0}, "on_each_pair's_order": {"agree": 3, "disagree": 0}, "mean_difference": -0.207, "mean_absolute_difference_as_percent_of_the_mean_size": 5.9, "mean_absolute_difference_in_changes_between_members_as_percent_of_their_mean_size": 3.8}, "r²SCAN-D4 against ωB97M-V": {"on_each_member's_sign": {"agree": 3, "disagree": 0}, "on_each_pair's_order": {"agree": 3, "disagree": 0}, "mean_difference": -0.39, "mean_absolute_difference_as_percent_of_the_mean_size": 11.2, "mean_absolute_difference_in_changes_between_members_as_percent_of_their_mean_size": 1.6}, "B2GP-PLYP-D3(BJ) against ωB97M-V": {"on_each_member's_sign": {"agree": 3, "disagree": 0}, "on_each_pair's_order": {"agree": 3, "disagree": 0}, "mean_difference": -0.0233, "mean_absolute_difference_as_percent_of_the_mean_size": 1.1, "mean_absolute_difference_in_changes_between_members_as_percent_of_their_mean_size": 4.9}}}]}